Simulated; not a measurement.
{"series": "exchange with a surface group, as the face changes (reaction: GeH₄(g) + H* → GeH₃* + H₂(g); crystal: GaN; cover of the other sites: H)", "what_changes": "the face", "about": "These values are gathered from the members' own records, and the series may have further members that aren't given here. A pair of members is compared in the methods that have both. The methods disagree on it if two put it in opposite orders, each by more than any stated margin, and it's otherwise too close to tell if one is within that margin. Signs are counted likewise. A percentage is null where the mean size is within the margin. Agreement between methods doesn't show that they're right.", "quantities": [{"quantity": "the barrier from the lowest earlier minimum on the surface to the saddle, in eV", "methods_and_checks": ["Plane-wave PAW DFT on slabs in the DFT code, with no zero-point terms. A learned potential proposed the structures, r²SCAN+rVV10 converged them, and any other method is a single point on those. This sort of step hasn't been checked against measurements. Where 17 of our saddles' energies from the gas were set against experiments, mostly for small molecules on silicon and metals, r²SCAN+rVV10 was off by 0.38 eV on average (70% of their mean size), and too low in 16. On the same structures the error was 0.30 eV (55%) in rev-vdW-DF2, 0.28 eV (51%) in RPBE. RPBE has no dispersion term, so can put a state that dispersion binds, as it does a large adsorbed molecule, far too high. The methods' agreement is therefore also counted without it."], "members": [{"member": "(000-1), at a surface N atom, with one top atom in four uncovered", "note": "Its own record lists a doubt. Its barrier is out of a deeper well, in which a bond has already changed.", "r²SCAN+rVV10": 3.02, "HSE06-D3(BJ)": 3.25, "rev-vdW-DF2": 2.89, "RPBE": 2.84, "ωB97M-V": 3.37}, {"member": "(0001), at a surface Ga atom, with one top atom in four uncovered", "r²SCAN+rVV10": 0.98, "HSE06-D3(BJ)": 1.01, "rev-vdW-DF2": 0.95, "RPBE": 1.08, "ωB97M-V": 1.32}, {"member": "(0001)-2×2 with N adatoms, at a surface N adatom", "r²SCAN+rVV10": 1.77, "HSE06-D3(BJ)": 1.76, "rev-vdW-DF2": 1.74, "RPBE": 1.72, "ωB97M-V": 1.95}], "agreement": {"margin": 0.03, "all methods but RPBE": {"on_each_member's_sign": {"agree": 3, "disagree": 0}, "on_each_pair's_order": {"agree": 3, "disagree": 0}}, "all methods": {"on_each_member's_sign": {"agree": 3, "disagree": 0}, "on_each_pair's_order": {"agree": 3, "disagree": 0}}, "HSE06-D3(BJ) against r²SCAN+rVV10": {"on_each_member's_sign": {"agree": 3, "disagree": 0}, "on_each_pair's_order": {"agree": 3, "disagree": 0}, "mean_difference": 0.0833, "mean_absolute_difference_as_percent_of_the_mean_size": 4.7, "mean_absolute_difference_in_changes_between_members_as_percent_of_their_mean_size": 11.8}, "rev-vdW-DF2 against r²SCAN+rVV10": {"on_each_member's_sign": {"agree": 3, "disagree": 0}, "on_each_pair's_order": {"agree": 3, "disagree": 0}, "mean_difference": -0.0633, "mean_absolute_difference_as_percent_of_the_mean_size": 3.3, "mean_absolute_difference_in_changes_between_members_as_percent_of_their_mean_size": 4.9}, "ωB97M-V against r²SCAN+rVV10": {"on_each_member's_sign": {"agree": 3, "disagree": 0}, "on_each_pair's_order": {"agree": 3, "disagree": 0}, "mean_difference": 0.29, "mean_absolute_difference_as_percent_of_the_mean_size": 15.1, "mean_absolute_difference_in_changes_between_members_as_percent_of_their_mean_size": 8.3}, "RPBE against r²SCAN+rVV10": {"on_each_member's_sign": {"agree": 3, "disagree": 0}, "on_each_pair's_order": {"agree": 3, "disagree": 0}, "mean_difference": -0.0433, "mean_absolute_difference_as_percent_of_the_mean_size": 5.7, "mean_absolute_difference_in_changes_between_members_as_percent_of_their_mean_size": 13.7}}}, {"quantity": "the largest rise on the whole way from the reactants to the products, any desorption included, in eV", "methods_and_checks": ["Plane-wave PAW DFT on slabs in the DFT code, with no zero-point terms. A learned potential proposed the structures, r²SCAN+rVV10 converged them, and any other method is a single point on those. This sort of step hasn't been checked against measurements. Where 17 of our saddles' energies from the gas were set against experiments, mostly for small molecules on silicon and metals, r²SCAN+rVV10 was off by 0.38 eV on average (70% of their mean size), and too low in 16. On the same structures the error was 0.30 eV (55%) in rev-vdW-DF2, 0.28 eV (51%) in RPBE. RPBE has no dispersion term, so can put a state that dispersion binds, as it does a large adsorbed molecule, far too high. The methods' agreement is therefore also counted without it."], "members": [{"member": "(000-1), at a surface N atom, with one top atom in four uncovered", "note": "Its own record lists a doubt. Its barrier is out of a deeper well, in which a bond has already changed.", "r²SCAN+rVV10": 3.02, "HSE06-D3(BJ)": 3.25, "rev-vdW-DF2": 2.89, "RPBE": 2.84, "ωB97M-V": 3.37}, {"member": "(0001), at a surface Ga atom, with one top atom in four uncovered", "r²SCAN+rVV10": 0.98, "HSE06-D3(BJ)": 1.01, "rev-vdW-DF2": 0.95, "RPBE": 1.08, "ωB97M-V": 1.32}, {"member": "(0001)-2×2 with N adatoms, at a surface N adatom", "r²SCAN+rVV10": 1.77, "HSE06-D3(BJ)": 1.76, "rev-vdW-DF2": 1.74, "RPBE": 1.97, "ωB97M-V": 1.95}], "agreement": {"margin": 0.03, "all methods but RPBE": {"on_each_member's_sign": {"agree": 3, "disagree": 0}, "on_each_pair's_order": {"agree": 3, "disagree": 0}}, "all methods": {"on_each_member's_sign": {"agree": 3, "disagree": 0}, "on_each_pair's_order": {"agree": 3, "disagree": 0}}, "HSE06-D3(BJ) against r²SCAN+rVV10": {"on_each_member's_sign": {"agree": 3, "disagree": 0}, "on_each_pair's_order": {"agree": 3, "disagree": 0}, "mean_difference": 0.0833, "mean_absolute_difference_as_percent_of_the_mean_size": 4.7, "mean_absolute_difference_in_changes_between_members_as_percent_of_their_mean_size": 11.8}, "rev-vdW-DF2 against r²SCAN+rVV10": {"on_each_member's_sign": {"agree": 3, "disagree": 0}, "on_each_pair's_order": {"agree": 3, "disagree": 0}, "mean_difference": -0.0633, "mean_absolute_difference_as_percent_of_the_mean_size": 3.3, "mean_absolute_difference_in_changes_between_members_as_percent_of_their_mean_size": 4.9}, "ωB97M-V against r²SCAN+rVV10": {"on_each_member's_sign": {"agree": 3, "disagree": 0}, "on_each_pair's_order": {"agree": 3, "disagree": 0}, "mean_difference": 0.29, "mean_absolute_difference_as_percent_of_the_mean_size": 15.1, "mean_absolute_difference_in_changes_between_members_as_percent_of_their_mean_size": 8.3}, "RPBE against r²SCAN+rVV10": {"on_each_member's_sign": {"agree": 3, "disagree": 0}, "on_each_pair's_order": {"agree": 3, "disagree": 0}, "mean_difference": 0.04, "mean_absolute_difference_as_percent_of_the_mean_size": 8.3, "mean_absolute_difference_in_changes_between_members_as_percent_of_their_mean_size": 18.6}}}, {"quantity": "the saddle's energy from the gas, in eV", "methods_and_checks": ["Plane-wave PAW DFT on slabs in the DFT code, with no zero-point terms. A learned potential proposed the structures, r²SCAN+rVV10 converged them, and any other method is a single point on those. This sort of step hasn't been checked against measurements. Where 17 of our saddles' energies from the gas were set against experiments, mostly for small molecules on silicon and metals, r²SCAN+rVV10 was off by 0.38 eV on average (70% of their mean size), and too low in 16. On the same structures the error was 0.30 eV (55%) in rev-vdW-DF2, 0.28 eV (51%) in RPBE. RPBE has no dispersion term, so can put a state that dispersion binds, as it does a large adsorbed molecule, far too high. The methods' agreement is therefore also counted without it."], "members": [{"member": "(000-1), at a surface N atom, with one top atom in four uncovered", "note": "Its own record lists a doubt. Its barrier is out of a deeper well, in which a bond has already changed.", "r²SCAN+rVV10": 2.53, "HSE06-D3(BJ)": 2.59, "rev-vdW-DF2": 2.33, "RPBE": 2.86, "ωB97M-V": 2.78}, {"member": "(0001), at a surface Ga atom, with one top atom in four uncovered", "r²SCAN+rVV10": 0.32, "HSE06-D3(BJ)": 0.26, "rev-vdW-DF2": 0.38, "RPBE": 1.02, "ωB97M-V": 0.66}, {"member": "(0001)-2×2 with N adatoms, at a surface N adatom", "r²SCAN+rVV10": 1.48, "HSE06-D3(BJ)": 1.37, "rev-vdW-DF2": 1.53, "RPBE": 1.97, "ωB97M-V": 1.6}], "agreement": {"margin": 0.03, "all methods but RPBE": {"on_each_member's_sign": {"agree": 3, "disagree": 0}, "on_each_pair's_order": {"agree": 3, "disagree": 0}}, "all methods": {"on_each_member's_sign": {"agree": 3, "disagree": 0}, "on_each_pair's_order": {"agree": 3, "disagree": 0}}, "HSE06-D3(BJ) against r²SCAN+rVV10": {"on_each_member's_sign": {"agree": 3, "disagree": 0}, "on_each_pair's_order": {"agree": 3, "disagree": 0}, "mean_difference": -0.0367, "mean_absolute_difference_as_percent_of_the_mean_size": 5.3, "mean_absolute_difference_in_changes_between_members_as_percent_of_their_mean_size": 7.7}, "rev-vdW-DF2 against r²SCAN+rVV10": {"on_each_member's_sign": {"agree": 3, "disagree": 0}, "on_each_pair's_order": {"agree": 3, "disagree": 0}, "mean_difference": -0.03, "mean_absolute_difference_as_percent_of_the_mean_size": 7.2, "mean_absolute_difference_in_changes_between_members_as_percent_of_their_mean_size": 11.8}, "ωB97M-V against r²SCAN+rVV10": {"on_each_member's_sign": {"agree": 3, "disagree": 0}, "on_each_pair's_order": {"agree": 3, "disagree": 0}, "mean_difference": 0.237, "mean_absolute_difference_as_percent_of_the_mean_size": 16.4, "mean_absolute_difference_in_changes_between_members_as_percent_of_their_mean_size": 10.0}, "RPBE against r²SCAN+rVV10": {"on_each_member's_sign": {"agree": 3, "disagree": 0}, "on_each_pair's_order": {"agree": 3, "disagree": 0}, "mean_difference": 0.507, "mean_absolute_difference_as_percent_of_the_mean_size": 35.1, "mean_absolute_difference_in_changes_between_members_as_percent_of_their_mean_size": 16.7}}}, {"quantity": "the adsorption energy, in eV", "methods_and_checks": ["Plane-wave PAW DFT on slabs in the DFT code, with no zero-point terms. A learned potential proposed the structures, r²SCAN+rVV10 converged them, and any other method is a single point on those. This sort of step hasn't been checked against measurements. Where 17 of our saddles' energies from the gas were set against experiments, mostly for small molecules on silicon and metals, r²SCAN+rVV10 was off by 0.38 eV on average (70% of their mean size), and too low in 16. On the same structures the error was 0.30 eV (55%) in rev-vdW-DF2, 0.28 eV (51%) in RPBE. RPBE has no dispersion term, so can put a state that dispersion binds, as it does a large adsorbed molecule, far too high. The methods' agreement is therefore also counted without it."], "members": [{"member": "(000-1), at a surface N atom, with one top atom in four uncovered", "note": "Its own record lists a doubt. Its barrier is out of a deeper well, in which a bond has already changed.", "r²SCAN+rVV10": -0.32, "HSE06-D3(BJ)": -0.44, "rev-vdW-DF2": -0.28, "RPBE": 0.09, "ωB97M-V": -0.37}, {"member": "(0001), at a surface Ga atom, with one top atom in four uncovered", "r²SCAN+rVV10": -0.66, "HSE06-D3(BJ)": -0.75, "rev-vdW-DF2": -0.57, "RPBE": -0.06, "ωB97M-V": -0.67}, {"member": "(0001)-2×2 with N adatoms, at a surface N adatom", "r²SCAN+rVV10": -0.29, "HSE06-D3(BJ)": -0.39, "rev-vdW-DF2": -0.21, "RPBE": 0.25, "ωB97M-V": -0.36}], "agreement": {"margin": 0.03, "all methods but RPBE": {"on_each_member's_sign": {"agree": 3, "disagree": 0}, "on_each_pair's_order": {"agree": 2, "disagree": 0, "too_close_to_tell": 1}}, "all methods": {"on_each_member's_sign": {"agree": 1, "disagree": 2}, "on_each_pair's_order": {"agree": 2, "disagree": 0, "too_close_to_tell": 1}}, "HSE06-D3(BJ) against r²SCAN+rVV10": {"on_each_member's_sign": {"agree": 3, "disagree": 0}, "on_each_pair's_order": {"agree": 2, "disagree": 0, "too_close_to_tell": 1}, "mean_difference": -0.103, "mean_absolute_difference_as_percent_of_the_mean_size": 24.4, "mean_absolute_difference_in_changes_between_members_as_percent_of_their_mean_size": 8.1}, "rev-vdW-DF2 against r²SCAN+rVV10": {"on_each_member's_sign": {"agree": 3, "disagree": 0}, "on_each_pair's_order": {"agree": 2, "disagree": 0, "too_close_to_tell": 1}, "mean_difference": 0.07, "mean_absolute_difference_as_percent_of_the_mean_size": 16.5, "mean_absolute_difference_in_changes_between_members_as_percent_of_their_mean_size": 13.5}, "ωB97M-V against r²SCAN+rVV10": {"on_each_member's_sign": {"agree": 3, "disagree": 0}, "on_each_pair's_order": {"agree": 2, "disagree": 0, "too_close_to_tell": 1}, "mean_difference": -0.0433, "mean_absolute_difference_as_percent_of_the_mean_size": 10.2, "mean_absolute_difference_in_changes_between_members_as_percent_of_their_mean_size": 16.2}, "RPBE against r²SCAN+rVV10": {"on_each_member's_sign": {"agree": 1, "disagree": 2}, "on_each_pair's_order": {"agree": 2, "disagree": 0, "too_close_to_tell": 1}, "mean_difference": 0.517, "mean_absolute_difference_as_percent_of_the_mean_size": 122.0, "mean_absolute_difference_in_changes_between_members_as_percent_of_their_mean_size": 51.4}}}, {"quantity": "the reaction energy, in eV", "methods_and_checks": ["Plane-wave PAW DFT on slabs in the DFT code, with no zero-point terms. A learned potential proposed the structures, r²SCAN+rVV10 converged them, and any other method is a single point on those. This sort of step hasn't been checked against measurements. Where 17 of our saddles' energies from the gas were set against experiments, mostly for small molecules on silicon and metals, r²SCAN+rVV10 was off by 0.38 eV on average (70% of their mean size), and too low in 16. On the same structures the error was 0.30 eV (55%) in rev-vdW-DF2, 0.28 eV (51%) in RPBE. RPBE has no dispersion term, so can put a state that dispersion binds, as it does a large adsorbed molecule, far too high. The methods' agreement is therefore also counted without it."], "members": [{"member": "(000-1), at a surface N atom, with one top atom in four uncovered", "note": "Its own record lists a doubt. Its barrier is out of a deeper well, in which a bond has already changed.", "r²SCAN+rVV10": 0.06, "HSE06-D3(BJ)": 0.01, "rev-vdW-DF2": 0.06, "RPBE": 0.54, "ωB97M-V": 0.05}, {"member": "(0001), at a surface Ga atom, with one top atom in four uncovered", "r²SCAN+rVV10": -0.43, "HSE06-D3(BJ)": -0.54, "rev-vdW-DF2": -0.43, "RPBE": 0.03, "ωB97M-V": -0.39}, {"member": "(0001)-2×2 with N adatoms, at a surface N adatom", "r²SCAN+rVV10": 0.05, "HSE06-D3(BJ)": -0.01, "rev-vdW-DF2": 0.04, "RPBE": 0.29, "ωB97M-V": 0.06}], "agreement": {"margin": 0.03, "all methods but RPBE": {"on_each_member's_sign": {"agree": 1, "disagree": 0, "too_close_to_tell": 2}, "on_each_pair's_order": {"agree": 2, "disagree": 0, "too_close_to_tell": 1}}, "all methods": {"on_each_member's_sign": {"agree": 0, "disagree": 0, "too_close_to_tell": 3}, "on_each_pair's_order": {"agree": 2, "disagree": 0, "too_close_to_tell": 1}}, "HSE06-D3(BJ) against r²SCAN+rVV10": {"on_each_member's_sign": {"agree": 1, "disagree": 0, "too_close_to_tell": 2}, "on_each_pair's_order": {"agree": 2, "disagree": 0, "too_close_to_tell": 1}, "mean_difference": -0.0733, "mean_absolute_difference_as_percent_of_the_mean_size": 40.7, "mean_absolute_difference_in_changes_between_members_as_percent_of_their_mean_size": 12.2}, "rev-vdW-DF2 against r²SCAN+rVV10": {"on_each_member's_sign": {"agree": 3, "disagree": 0}, "on_each_pair's_order": {"agree": 2, "disagree": 0, "too_close_to_tell": 1}, "mean_difference": -0.00333, "mean_absolute_difference_as_percent_of_the_mean_size": 1.9, "mean_absolute_difference_in_changes_between_members_as_percent_of_their_mean_size": 2.0}, "ωB97M-V against r²SCAN+rVV10": {"on_each_member's_sign": {"agree": 3, "disagree": 0}, "on_each_pair's_order": {"agree": 2, "disagree": 0, "too_close_to_tell": 1}, "mean_difference": 0.0133, "mean_absolute_difference_as_percent_of_the_mean_size": 11.1, "mean_absolute_difference_in_changes_between_members_as_percent_of_their_mean_size": 10.2}, "RPBE against r²SCAN+rVV10": {"on_each_member's_sign": {"agree": 2, "disagree": 0, "too_close_to_tell": 1}, "on_each_pair's_order": {"agree": 2, "disagree": 0, "too_close_to_tell": 1}, "mean_difference": 0.393, "mean_absolute_difference_as_percent_of_the_mean_size": 218.5, "mean_absolute_difference_in_changes_between_members_as_percent_of_their_mean_size": 49.0}}}]}